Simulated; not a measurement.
{"formula": "Ni9Al2Sb", "space_group": "P4/mmm", "property": "Mössbauer parameters", "of": {"nucleus": "121Sb"}, "method": {"name": "r²SCAN", "program": "dft", "known_error": "In our tests its isomer shifts missed 16 measured ones by 0.5 mm/s on average, and its quadrupole couplings missed 83 measured ones of various elements, three of them Sb's, by 10% in the median."}, "notes": ["The parameters are for atoms at rest. Velocities are for the γ ray of 37.13 keV. The coupling is eQVzz, for the ground level's tabulated quadrupole moment Q of −543 mb (Stone, IAEA, INDC(NDS)-0833, 2021).", "The hyperfine field rests on the calculated magnetic order, leaves out its orbital and dipolar parts, and isn't given as a value. At Sb in Pd₂MnSb it was 15% too large (Phys. Rev. C 13, OSTI 7362589).", "The isomer shift is against InSb, from the density at the nucleus by a straight line that is fitted to the measured shifts of 16 sites. In our tests that line put InSb itself at +0.47 mm/s, and not at zero. How well it ranks similar crystals hasn't been tested.", "Spin–orbit coupling is left out, which can move the gradients at and beside Sb. In our tests it moved some heavy elements' by next to nothing, and Bi's in Bi₂Se₃ by over half.", "The gradients are those of the magnetic state, whose order, uneven filling of the orbitals or slight distortion can give a site a gradient or an asymmetry that the structure's symmetry forbids."], "caution": "The crystal's structure or ground state is in some doubt; see the notes after the results.", "values": {"sites": {"Sb": {"isomer_shift_mm_per_s": 2.72, "quadrupole_coupling_mm_per_s": -2.64, "Vzz_1e21_V_per_m2": 6.02, "asymmetry": 0, "Vzz_axis": "along c", "contact_hyperfine_field_T": null}}}, "structure": {"cell": {"a": 3.589, "c": 10.705}, "sites": [["Ni", "1a", 0, 0, 0], ["Ni", "2e", 0, 0.5, 0.5], ["Ni", "2g", 0, 0, 0.3376], ["Ni", "4i", 0, 0.5, 0.1772], ["Al", "2h", 0.5, 0.5, 0.3404], ["Sb", "1c", 0.5, 0.5, 0]], "relaxed_in": "r²SCAN", "starting_structure": "a calculated one from the Alexandria database"}, "ground_state": {"method": "r²SCAN", "program": "dft", "energy_above_hull_meV_per_atom": 7, "magnetic_order": "antiferromagnetic", "kind_of_order_is_decided_in_this_method": false}, "notes_on_the_results": {"notes": ["At Sb the calculation gives a contact hyperfine field of zero.", "By Löwdin's projections, Sb's valence shell holds 1.62 s and 3.56 p electrons, of which the p orbital along the axis of Vzz holds 1.16 electrons, and the two across it 1.20 each on average. These counts move charge from anions to cations, so they compare only between sites with like neighbours, and to about 0.03 electron. In our tests an imbalance of under 0.2 electron followed the gradient poorly. In a few test crystals an s electron was worth about −19 mm/s of shift, and a p electron +1.", "The remaining notes are on the crystal's structure and ground state.", "The magnetic order is undecided, since the lowest states are too close to rank with confidence. DFT often gives a metal weak moments that the real one lacks, so this one's may not be real."]}, "run_times": {"this_property": ["r²SCAN single point with electric field gradients, 2 runs (24 atoms, spin-polarised): 73 s (392 k-points) and 83 s (676 k-points) on 16 vCPUs (AMD EPYC).", "r²SCAN single point (24 atoms, 392 k-points, spin-polarised): 80 s on 16 vCPUs (AMD EPYC).", "Together these used 63 vCPU-minutes."]}}